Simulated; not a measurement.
{"step": "WO3* → WO2* + O*", "face": "W(110)", "about": "Part of a network of reactions for the thermal atomic layer deposition of W on itself. The slab was cut from the crystal at rev-vdW-DF2's lattice (a = 3.172 Å), and is 6.7 Å thick, with its lowest 50% of atoms held. In rev-vdW-DF2's tests of this slab with Cl, CO and an adatom, a finer k-mesh than the energies' moved an energy of adsorption by up to 0.04 eV (2.1%), a wider cell (where the site was the same) by 0.010 eV (0.5%), and more held layers by 0.02 eV (0.8%), where the percentages are of those energies' mean size.", "method": "Plane-wave PAW DFT in our DFT code. rev-vdW-DF2 made the structures and vibrations, from starts that learned potentials proposed, and r²SCAN+rVV10, optB88-vdW and RPBE are single points on those structures. optB88-vdW is close kin to rev-vdW-DF2, so their agreement shows little, and RPBE has no dispersion, so it binds large fragments too weakly. A star marks what is adsorbed. Each fragment is alone in its cell on a clean face, where a film that grows is crowded and rough. Energies are electronic, with no zero-point energy unless they say so. The slab is W64, with its lowest 32 atoms held, in a cell of 1.14 nm² by 22.5 Å, with a dipole correction. Its k-mesh is 3×3 for structures and 3×3 for energies, which are extrapolated from a Gaussian smearing of 0.2 eV. Each energy had a search for lower electronic states. rev-vdW-DF2's also tested for a magnet, and the other methods have spin only where it found one. Wavenumbers are with the slab held still, so by the reduced mass the stretch of a bond to one of its atoms is too low, by up to about half where that atom is much the lighter. Reactants and products are each at their lowest found, and apart, from runs that aren't among those timed here. Free molecules and solids were relaxed in rev-vdW-DF2 too, in cells and meshes of their own, and each method has one cutoff for them and the slab. Atoms count as bonded within 1.22 times the sum of their covalent radii plus 0.1 Å, and hollows of different stacking aren't told apart.", "search": "The learned potential PET-MAD began 18 scans and 40 guesses with the bonds half made, and refined the lowest, which it also tried at 24 other places. Another learned potential climbed from 32 copies of the lowest tops. DFT tried 4 of the lowest paths, and a lower one may exist. Moves between sites and conformers are taken to be faster than the step. One calculator jumped between all these structures, which is the likely cause of any warning on its trajectory's energy.", "known_errors": ["Against 15 barriers of small molecules on Ru, Rh, Ir and NiAl, derived from measurements (three are those of functionals that match molecular beams, one of them RPBE), the mean absolute error was 0.41 eV (46% of the mean size) in rev-vdW-DF2, 0.50 (55%) in r²SCAN+rVV10, 0.35 (39%) in optB88-vdW and 0.16 (18%) in RPBE. On average rev-vdW-DF2 put the 7 from the gas 0.56 eV (77%) too low, the 5 splittings on the surface 0.29 eV (31%) too low and the 3 recombinations 0.28 eV (22%) too high. In rev-vdW-DF2, 29 differences between them of over 0.2 eV (0.87 on average) were 58% off, and 86% had the right sign. So rev-vdW-DF2 missed our pass mark (0.2 eV and 25%, with differences under 50% off and 85% right in sign). RPBE met it. Trends between faces are barely tested. No measured case had a halogen, a precursor or a large ligand, or was on Mo or a silicide.", "In all 26 whole reactions that were checked against tabulated enthalpies (of metal halides, carbonyls and RuO₄), all four methods put the way from the gaseous precursor to the film too far uphill, by a mean 1.6 to 1.9 eV a molecule (47% to 57% of the mean size). Their spread doesn't show this error, and how it's shared among the steps is unknown.", "A random 162 steps were searched again on PET-MAD alone, about three times as hard and from another seed. In rev-vdW-DF2 its top was over 0.1 eV lower (about 14% of a typical barrier) in 24, and that much higher in 11. Only 10 of the lower ones were converged saddles that lead to the products, and those were at most 0.5 eV lower.", "As a test of the program alone, VASP made r²SCAN+rVV10 single points on the same structures for 1099 steps of smaller fragments without spin. Its barriers differed from our DFT code's by a mean 0.004 eV (0.6% of their mean size), and by at most 0.03."], "outcome": "The top is a saddle that was converged on DFT's forces, with a negative curvature along its mode. DFT relaxations from its two sides gave the structures before and after it. Those could stop at 0.05 eV/Å, so either may be a shelf and no true minimum.", "top_above_the_reactants_eV": {"rev-vdW-DF2": 0.49, "r²SCAN+rVV10": 0.4, "optB88-vdW": 0.53, "RPBE": 0.95, "range": "0.55 eV, 93% of their mean size (0.13 eV without RPBE)"}, "top_above_the_free_molecule_eV": {"rev-vdW-DF2": -5.54, "r²SCAN+rVV10": -6.27, "optB88-vdW": -5.49, "RPBE": -3.89, "range": "2.38 eV, 45% of their mean size (0.78 eV without RPBE)", "signs": "agree"}, "reaction_energy_eV": {"rev-vdW-DF2": -1.05, "r²SCAN+rVV10": -1.15, "optB88-vdW": -1.03, "RPBE": -0.82, "range": "0.33 eV, 33% of their mean size (0.12 eV without RPBE)", "signs": "agree"}, "rates": {"about": "By transition-state theory, at kT/h over the highest in free energy of the top and the two sides, with no tunnelling, diffusion or count of equivalent paths. Where two fragments meet, a constant is per site, and is to be multiplied by both coverages. The adsorbate's atoms vibrate harmonically on a rigid slab, with imaginary modes and those under 50 cm⁻¹ raised to that, which understates the entropy of what is loosely bound.", "°C": [200, 300, 400], "forward": {"rev-vdW-DF2_zero_point_change_to_the_top_eV": -0.02, "rev-vdW-DF2_prefactor_over_the_top_at_300_°C_per_s": "1.3e+12", "log10_rate_constant_per_s": {"rev-vdW-DF2": [7.1, 8.0, 8.6], "r²SCAN+rVV10": [8.1, 8.8, 9.3], "optB88-vdW": [6.6, 7.6, 8.3], "RPBE": [2.2, 3.9, 5.1], "range": [5.9, 4.9, 4.2], "range_without_RPBE": [1.5, 1.2, 1.0]}}, "backward": {"rev-vdW-DF2_zero_point_change_to_the_top_eV": -0.02, "rev-vdW-DF2_prefactor_over_the_top_at_300_°C_per_s": "5.4e+12", "log10_rate_constant_per_s": {"rev-vdW-DF2": [-3.5, -0.6, 1.4], "r²SCAN+rVV10": [-3.6, -0.7, 1.3], "optB88-vdW": [-3.7, -0.8, 1.2], "RPBE": [-5.9, -2.7, -0.4], "range": [2.4, 2.1, 1.8], "range_without_RPBE": [0.2, 0.2, 0.2]}}, "from_the_gas": {"about": "Of an ideal gas that is trapped at every collision, and then either leaves or takes this step, on 15 sites a nm².", "collisions_per_site_and_s_at_10_Pa": [5300.0, 4800.0, 4400.0], "log10_chance_per_collision": {"rev-vdW-DF2": [0.0, 0.0, 0.0], "r²SCAN+rVV10": [0.0, 0.0, 0.0], "optB88-vdW": [0.0, 0.0, 0.0], "RPBE": [0.0, 0.0, 0.0], "range": [0.0, 0.0, 0.0], "range_without_RPBE": [0.0, 0.0, 0.0]}}}, "in_rev-vdW-DF2": {"apart": {"WO3*": "W to 4 W; O to 1 W; O to 2 W", "WO2*": "W to 4 W; O to 1 W (×2)", "O*": "O to 3 W"}, "along_the_path": {"before": {"eV_against_the_top_on_the_structures_mesh": -0.1, "parting_W1–O2_Å": 2.31, "bonded": "W to 4 W; O to 3 W; O to 2 W; O to 1 W"}, "top": {"eV_against_the_top_on_the_structures_mesh": 0.0, "parting_W1–O2_Å": 2.67, "bonded": "W to 3 W; O to 3 W; O to 2 W; O to 1 W"}, "after": {"eV_against_the_top_on_the_structures_mesh": -0.17, "parting_W1–O2_Å": 3.0, "bonded": "W to 4 W; O to 3 W; O to 2 W (×2)"}}, "at_the_top": {"bonds_to_the_slab_Å": {"W1–W(s)": [2.51, 2.51, 2.88], "O2–W(s)": [1.99, 2.1, 2.19], "O3–W(s)": [2.11, 2.23], "O4–W(s)": [2.1]}, "own_bonds_Å": {"W1–O3": 1.98, "W1–O4": 1.86}, "bader_charge_e": -2.23, "bader_charges_e": {"W1": 1.05, "O2": -1.12, "O3": -1.1, "O4": -1.06}, "work_function_eV": {"clean": 5.02, "with_it": 4.74}, "d_band_centre_of_the_bonded_atoms_when_clean_eV": 0.0, "largest_move_of_a_slab_atom_Å": 0.19, "wavenumbers_cm-1": "24i 86 118 165 279 299 330 364 404 514 540 659", "structure_Å": "W1 0.00 0.00 1.98; O2 1.30 -2.23 1.31; O3 -1.08 -1.64 1.72; O4 -0.26 1.84 2.02; W(s) -1.41 -0.51 -0.04; W(s) 1.59 -0.44 0.09; W(s) 0.62 2.11 0.12; W(s) -0.28 -3.03 0.18; W(s) 2.53 -3.11 0.02"}}, "notes": ["No barrier was sought between the gas and its adsorbed state."], "run_times": ["a search for a fragment's poses with the learned potential PET-MAD (68 atoms): 512 s on 16 vCPUs (Intel Xeon).", "a search for a step's saddles with the learned potential PET-MAD (68 atoms): 1,180 s on 16 vCPUs (Intel Xeon).", "rev-vdW-DF2 search for a saddle and its ends in our DFT code, with the learned potential PET-MAD choosing the steps, 2 runs (68 atoms): 818 to 1,628 s each on 16 vCPUs (AMD EPYC, Intel Xeon).", "rev-vdW-DF2 relaxation of a slab in our DFT code (64 atoms): 78 s on 16 vCPUs (Intel Xeon).", "rev-vdW-DF2 single point on a slab in our DFT code, with a search for lower electronic states, 3 runs (64 to 68 atoms): 35 to 638 s each on 16 vCPUs (AMD EPYC, Intel Xeon).", "r²SCAN+rVV10 single point on a slab in our DFT code, with a search for lower electronic states, 2 runs (64 to 68 atoms): 196 to 274 s each on 16 vCPUs (Intel Xeon).", "optB88-vdW single point on a slab in our DFT code, with a search for lower electronic states, 2 runs (64 to 68 atoms): 53 to 75 s each on 16 vCPUs (AMD EPYC).", "RPBE single point on a slab in our DFT code, with a search for lower electronic states, 2 runs (64 to 68 atoms): 36 to 98 s each on 16 vCPUs (AMD EPYC, Intel Xeon).", "searches for saddles and their ends with a learned potential, and not DFT (68 atoms): 12 s on one shared H100.", "rev-vdW-DF2 force constants of an adsorbate by finite differences in our DFT code (68 atoms): 1,322 s on 16 vCPUs (Intel Xeon)."]}